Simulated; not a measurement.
{"formula": "BaUSi2O8", "space_group": "Cmcm", "property": "Seebeck coefficient against doping and temperature", "of": {"carriers": "holes"}, "method": {"name": "Boltzmann equation at a constant relaxation time, on HSE06's bands with spin–orbit coupling, as our own script fitted them to its levels and r²SCAN's", "program": "The DFT code and BoltzTraP2 26.3.1", "known_error": "In our only tests with gaps over 1 eV in r²SCAN, on three oxides and TiCoSb, whose gaps reach 2.2 eV, it fell short of all 14 measured coefficients, typically by a third. Our checks add no k-points between the lines that a note describes, so a value can occasionally be off by several times what they show, above all where many bands cross near an edge, as in a supercell."}, "notes": ["Each mass is that of one parabolic band with as many holes and the same conductivity or Seebeck coefficient.", "The values without an axis are for grains of all orientations side by side.", "While one sign of carrier conducts, the coefficient depends on how the relaxation time changes with energy, and not on its length. The second set of values has scattering in proportion to the density of states, which in doped crystals missed measurements by more, nearly always falling short, and sometimes had the wrong sign.", "Doping only moves the Fermi level in the static crystal's bands, which is crude at 10²¹ per cm³. Phonon drag and polarons are left out, and whether the crystal can be so doped or so heated isn't calculated.", "The remaining notes are on the crystal's structure and ground state.", "Where empty 5f levels set the gap, that in r²SCAN can be far narrower than a hybrid functional's, and we haven't tested it against measurement.", "With spin–orbit coupling a gap in r²SCAN is usually too narrow, so it needn't be nearer the real one than the gap without."], "caution": "Some of these results are doubtful; see the notes after them.", "structure": {"cell": {"a": 5.693, "b": 16.42, "c": 7.656}, "sites": [["Ba", "4c", 0, 0.2901, 0.25], ["U", "4c", 0, 0.6216, 0.25], ["Si", "8f", 0, 0.0957, 0.5409], ["O", "4a", 0, 0, 0], ["O", "4c", 0, 0.5115, 0.25], ["O", "4c", 0, 0.733, 0.25], ["O", "4c", 0, 0.8935, 0.25], ["O", "16h", 0.2307, 0.1405, 0.0365]], "relaxed_in": "r²SCAN", "starting_structure": "a calculated one from the Materials Project"}, "values": {"net_doping_per_cm3": [1e+18, 1e+19, 1e+20, 1e+21], "seebeck_coefficient_microvolt_per_K": {"300 K": [742, 544, 345, 146], "600 K": [789, 590, 392, 191], "900 K": [815, 616, 418, 218]}, "seebeck_coefficient_with_scattering_by_density_of_states_microvolt_per_K": {"300 K": [737, 538, 339, 135], "600 K": [777, 579, 380, 179], "900 K": [806, 608, 409, 210]}, "seebeck_coefficient_by_axis_microvolt_per_K": {"a": {"300 K": [742, 543, 344, 144], "600 K": [782, 584, 385, 183], "900 K": [804, 605, 406, 205]}, "b": {"300 K": [712, 514, 316, 135], "600 K": [789, 591, 393, 199], "900 K": [816, 618, 420, null]}, "c": {"300 K": [765, 567, 369, 174], "600 K": [834, 635, 437, 240], "900 K": [872, 674, 475, 278]}}, "conductivity_over_relaxation_time_1e18_per_ohm_m_s": {"300 K": [0.004, 0.04, 0.4, 3.7], "600 K": [0.0031, 0.031, 0.31, 2.9], "900 K": [0.0024, 0.024, 0.24, 2.3]}, "conductivity_over_relaxation_time_by_axis_1e18_per_ohm_m_s": {"a": {"300 K": [0.01, 0.1, 1.0, 9.5], "600 K": [0.0077, 0.077, 0.77, 7.1], "900 K": [0.0058, 0.058, 0.57, 5.3]}, "b": {"300 K": [0.00074, 0.0074, 0.072, 0.56], "600 K": [0.00052, 0.0052, 0.052, 0.48], "900 K": [0.00041, 0.0041, 0.041, null]}, "c": {"300 K": [0.0011, 0.011, 0.11, 1.2], "600 K": [0.0011, 0.011, 0.11, 1.1], "900 K": [0.0011, 0.011, 0.11, 1.1]}}, "fermi_level_below_the_valence_band_top_eV": {"300 K": [-0.17, -0.11, -0.05, 0.02], "600 K": [-0.39, -0.27, -0.15, -0.02], "900 K": [-0.62, -0.44, -0.26, -0.07]}, "conductivity_mass_in_electron_masses": {"300 K": [7.0, 7.0, 7.1, 7.6], "600 K": [9.0, 9.0, 9.1, 9.7], "900 K": [12, 12, 12, 12]}, "seebeck_mass_in_electron_masses": {"300 K": [6.9, 6.9, 6.8, 5.9], "600 K": [4.9, 4.9, 4.9, 4.5], "900 K": [4.0, 4.0, 4.0, 3.7]}, "highest_power_factor_over_relaxation_time_1e10_W_per_m_K2_s": {"300 K": 8.3, "600 K": 11, "900 K": 11}, "doping_at_that_power_factor_per_cm3": {"300 K": 7e+20, "600 K": 1e+21, "900 K": 1e+21}, "seebeck_coefficient_at_that_power_factor_microvolt_per_K": {"300 K": 182, "600 K": 191, "900 K": 218}, "gap_of_these_bands_eV": 4.37}, "ground_state": {"method": "r²SCAN", "program": "dft", "energy_above_hull_meV_per_atom": 6, "magnetic_order": "none"}, "notes_on_the_results": {"notes": ["Those differ slightly, which adds to the error of any difference between the runs, and can by itself fail a check.", "The holes are so heavy that they may hop rather than move in bands, which the calculation assumes.", "The bands are r²SCAN's, corrected by a fit to HSE06's own levels at 37 k-points. Near the edges the fit misses a point that is left out of it by about 9 meV, on average.", "The bands have a gap of 4.37 eV. HSE06 places f bands only roughly, so these results would be unreliable if the narrow f bands of U lay near a band edge, which this calculation doesn't tell.", "Within 0.3 eV of their top, the valence bands have maxima at the zone-boundary point k = (0.5, 0.5, 0) (one valley), at the zone-boundary point k = (0.5, 0.5, 0.5) (one valley, 0.04 eV lower) and at the zone-boundary point k = (0.5, 0.5, 0) (one valley, 0.21 eV lower). Here k is in the reciprocal axes of the conventional cell. Valleys with a barrier of under 15 meV between them count as one. Where two bands cross, the interpolation can make the crossing look like a valley.", "The sums count the calculated bands' states within 1.2 eV of the band edges, with BoltzTraP2's limit on the Fermi function's argument (fd._FD_XMAX) set to 60. For the second set, our script finds the mean squared velocity at each energy in bins of 0.005 meV, on up to eight randomly shifted k-meshes.", "BoltzTraP2 interpolated the bands from 123 k-points that symmetry leaves distinct, and misses further points near the edges by about 1 meV. The crystal's lattice planes lie up to 8.2 Å apart, so each k-point near a band edge was put on a line of 16 across the zone, at right angles to those planes. As a check, the sums were repeated with lines of half as many, and with a Fourier series that is smoother from one line to the next, each time with other random shifts. That changes the given tables of Seebeck coefficients and conductivities by 5% or less, with a coefficient's size taken as at least 86 μV/K and at most 500. Any that it changes by over 5%, or doesn't give, is null, as is an axis's coefficient wherever its conductivity is. So is any mass or power factor that rests on one, or itself changes by over 10%, or whose best doping isn't settled.", "The highest power factor is sought among the dopings of 10¹⁷ to 10²¹ per cm³ that give the coefficient the carriers' own sign, and leave the Fermi level within 0.5 eV of the gap. At 600 and 900 K it is still rising at one of those limits."]}, "run_times": {"this_property": ["r²SCAN+SOC single point with band energies, 4 runs (24 atoms, 24 k-points): from 19 s (bands at 6 k-points) to 66 s (bands at 49 k-points) on 16 vCPUs (AMD EPYC), summing to 2.2 min.", "Gaussian-process model of a hybrid's correction to the bands, 4 runs: 1 to 2 s each on 4 vCPUs (AMD EPYC), summing to 7 s.", "HSE06+SOC single point with band energies, 4 runs (24 atoms, 15 k-points, light settings): from 2.5 min (bands at 1 k-point) to 19 min (bands at 12 k-points) on 32 vCPUs (AMD EPYC), summing to 47 min.", "r²SCAN+SOC single point with band energies (24 atoms, 24 k-points, bands at 92 k-points): 8.4 min on 16 vCPUs (Intel Xeon).", "BoltzTraP2, band interpolation and Boltzmann transport, 3 runs (24 atoms, 20 bands): from 17 s to 21 s (both of those: 123 irreducible k-points) on 4 vCPUs (AMD EPYC), summing to 58 s.", "BoltzTraP2, band interpolation and search for valleys (24 atoms, 20 bands, 37 irreducible k-points): 2 s on 4 vCPUs (AMD EPYC).", "Together these used 28 vCPU-hours."]}}